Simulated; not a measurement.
{"formula": "Ag2ZnF5", "space_group": "Cc", "property": "dielectric response", "method": {"name": "r²SCAN finite displacements for the vibrations and the Born charges, by forces and Berry phases, and HSE06 perturbation theory for the electronic permittivity, at 0 K, in its magnetic order", "program": "dft", "known_error": "In our tests of this method on magnetic insulators in which HSE06 gave a value, most of them with a U, the electronic permittivity was typically 5% from the measured one (12 crystals, whose mean errors reached 10%), and the static one typically 7% (15, many measured at room temperature, whose mean errors reached 21%), but no tested crystal had a moment on a 4d or 5d metal."}, "notes": ["Perturbation theory here doesn't take r²SCAN with spin, so the electronic permittivity is HSE06's, on the same structure.", "The indices and the reflectance, at normal incidence, hold well below the gap and above the vibrations, and the polarisability is by Clausius and Mossotti's relation. A single permittivity is a mean over directions, and the single index and the reflectance follow from the mean electronic permittivity. The principal indices are listed lowest first, and the birefringence is their spread.", "Tensors have x along a and y in the plane of a and b, and a Born tensor is that of the atom at its site's listed position, with a row for each direction of the field. An element's sites are numbered in the structure's order.", "The listed frequencies are harmonic, at Γ and transverse, with each degenerate set given once, and a negative one is imaginary. Stability away from Γ wasn't calculated.", "The remaining notes are on the crystal's structure and ground state.", "r²SCAN can choose the wrong magnetic order, or give one to a crystal that really has none."], "caution": "Some of these results are doubtful; see the notes after them.", "values": {"static_permittivity": null, "electronic_permittivity": 6.27, "ionic_permittivity": null, "refractive_index": 2.5, "principal_refractive_indices": [1.684, 2.794, 2.859], "birefringence": 1.175, "reflectance_below_the_gap": 0.184, "electronic_polarisability_Å3_per_formula_unit": 16.5, "static_permittivity_tensor": null, "electronic_permittivity_tensor": [[6.93, 0, -1.89], [0, 8.17, 0], [-1.89, 0, 3.71]], "born_charges_e": [{"site": "Ag1", "mean": 1.77, "tensor": [[1.93, -0.2, -0.46], [-0.3, 1.66, -0.41], [-0.16, -0.14, 1.71]]}, {"site": "Ag2", "mean": 1.35, "tensor": [[1.39, 0.53, 0.56], [-0.05, 1.24, -1.34], [-0.05, -0.43, 1.41]]}, {"site": "Zn", "mean": 2.72, "tensor": [[3.06, -0.31, 0.21], [0.18, 2.97, -0.5], [-0.29, 0.1, 2.14]]}, {"site": "F1", "mean": -0.02, "tensor": [[0.05, 1.21, -0.53], [1.17, 0.52, -0.86], [-0.49, -0.38, -0.62]]}, {"site": "F2", "mean": -1.17, "tensor": [[-1.08, 1.24, 0.17], [-0.84, -1.22, 1.3], [0.09, -0.56, -1.22]]}, {"site": "F3", "mean": -1.66, "tensor": [[-1.78, 0.85, 0.04], [0.59, -1.92, 0.54], [0.5, -0.28, -1.3]]}, {"site": "F4", "mean": -1.72, "tensor": [[-2.37, -0.87, 0.08], [-1.57, -1.85, 0.45], [0.5, 0.39, -0.94]]}, {"site": "F5", "mean": -1.26, "tensor": [[-1.2, -1.0, -0.08], [0.59, -1.39, -1.25], [-0.1, 0.21, -1.19]]}], "infrared_active_frequencies_cm-1": [-38, 54, 55, 63, 68, 82, 83, 92, 93, 102, 105, 106, 111, 123, 128, 131, 135, 150, 150, 173, 175, 176, 188, 193, 200, 204, 204, 214, 228, 251, 252, 266, 270, 278, 285, 304, 327, 344, 382, 411, 413, 435, 439, 494, 506], "permittivity_that_each_adds": null, "other_optical_frequencies_cm-1": [], "highest_polar_longitudinal_frequency_cm-1": 517}, "structure": {"cell": {"a": 11.862, "b": 5.494, "c": 7.433, "beta": 116.28}, "sites": [["Ag", "4a", 0, 0.0047, 0], ["Ag", "4a", 0.18, 0.4784, 0.8236], ["Zn", "4a", 0.3155, 0.0116, 0.1145], ["F", "4a", 0.1269, 0.1952, 0.4358], ["F", "4a", 0.1946, 0.2744, 0.0996], ["F", "4a", 0.2946, 0.131, 0.845], ["F", "4a", 0.3782, 0.3048, 0.5863], ["F", "4a", 0.4706, 0.2189, 0.2335]], "relaxed_in": "r²SCAN", "starting_structure": "a calculated one from the Alexandria database"}, "ground_state": {"method": "r²SCAN", "program": "dft", "energy_above_hull_meV_per_atom": 39, "magnetic_order": "ferromagnetic", "kind_of_order_is_decided_in_this_method": false}, "notes_on_the_results": {"notes": ["Those differ slightly, which adds to the error of any difference between the runs, and can by itself fail a check.", "The static permittivity is too unsure to count as a result. A vibration at Γ is imaginary, at 38i cm⁻¹, so in r²SCAN the crystal would distort, unless zero-point motion or heat holds it. The ions' response holds only at a minimum. Moving the atoms along the vibration at 38i cm⁻¹ would lower the space group to P1. From the electrons and the real vibrations alone, the static permittivity would be 18.1 along b, and from 13.0 to 25.7 in the plane of a and c, with a mean of 18.9. That leaves out a polar vibration that came out imaginary or at zero, so a real crystal's value may be far higher for a field along that vibration's dipole.", "The lowest optical vibration's kinetic energy is 59% F and 40% Ag, and the highest one's 93% F.", "By site, the lowest vibration's kinetic energy is 33% Ag2, 27% F5 and 15% F3.", "Where the gap without exact exchange is narrow or closed, as it is here, HSE06's electronic permittivity can be far off.", "For comparison, the crystal was relaxed again and calculated wholly in PBEsol, with a U of 5 eV on Ag. Its volume there is 1.0% larger. Its gap on the k-mesh is then 0.78 eV. That gives a mean electronic permittivity of 4.22 and a static one of 12.1, with the lowest vibration at 38 cm⁻¹. That relaxation, and any run in PBEsol with phonons or Berry phases, count in this record's times, but not in its values.", "The remaining notes are on the crystal's structure and ground state.", "The magnetic order is undecided, since the lowest states are too close to rank with confidence.", "Without a U, the gap in r²SCAN of a compound with moments on an open d shell can be several times too narrow."]}, "run_times": {"this_property": ["r²SCAN finite-difference Γ-point phonons with their ground state (16 atoms, 200 k-points, spin-polarised): 27 min on 16 vCPUs (Intel Xeon).", "r²SCAN single point with Berry-phase polarisation, 49 runs (16 atoms, 245 k-points, spin-polarised): 20 s to 1.9 min each on 16 vCPUs, summing to 51 min.", "HSE06 single point (16 atoms, 36 k-points, spin-polarised): 36 s on 16 vCPUs (AMD EPYC).", "HSE06 DFPT permittivity and Born charges with their ground state (16 atoms, 36 k-points, further k-points of its own for the field's response, spin-polarised): 4.7 min on 32 vCPUs (AMD EPYC).", "r²SCAN finite-difference Γ-point phonons with their ground state (16 atoms, 768 k-points, spin-polarised): 60 min on 16 vCPUs (AMD EPYC).", "PBEsol+U single point, 4 runs (16 atoms, spin-polarised): from 12 s (30 k-points, light settings) to 22 s (45 k-points) on 4 vCPUs (Intel Xeon), summing to 72 s.", "PBEsol+U single point, 2 runs (16 atoms, spin-polarised): 42 s (240 k-points) and 42 s (200 k-points) on 16 vCPUs (Intel Xeon).", "PBEsol+U search for the lowest filling of the orbitals, 2 runs (16 atoms, spin-polarised, light settings): 16 s (15 k-points) and 23 s (12 k-points) on 4 vCPUs (Intel Xeon).", "PBEsol+U relaxation (16 atoms, 100 k-points, spin-polarised, 13 steps): 47 s on 16 vCPUs (AMD EPYC).", "PBEsol+U single point with band energies, 2 runs (16 atoms, 200 k-points, spin-polarised): 22 s (bands at 27 k-points) and 69 s (bands at 154 k-points) on 16 vCPUs (Intel Xeon).", "PBEsol+U DFPT Γ-point phonons, permittivity and Born charges with their ground state (16 atoms, 120 k-points, further k-points of its own for the field's response, spin-polarised): 5.5 min on 16 vCPUs (Intel Xeon).", "Together these used 42 vCPU-hours."]}}